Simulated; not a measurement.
{"formula": "C5H9Cl5MoNO2", "space_group": "P2_1", "property": "Bader charges", "method": {"name": "r²SCAN+rVV10, with Bader's analysis of the density", "program": "our DFT code", "known_error": "In our tests on over 100 crystals, our DFT code's and VASP's mean charges of an element differed by 0.01 e in the median, and by about 0.3 e at most, in perchlorates, where our DFT code's match a calculation with all the electrons."}, "notes": ["Sites are numbered by element in the order of the structure's list, and are given only where an element's atoms differ by 0.05 e or more.", "A Bader charge is not an oxidation state: in a salt it's usually smaller, and in an alloy it also counts how the atoms share the space.", "Our own script averages the atoms' charges, and gives any maximum of the density on a bond between two like atoms of a non-metal or metalloid to those atoms.", "The remaining notes are on the crystal's structure and ground state.", "Without a U, the gap in r²SCAN+rVV10 of a compound with moments on an open d shell can be several times too narrow.", "r²SCAN+rVV10 can choose the wrong magnetic order, or give one to a crystal that really has none."], "caution": "The crystal's structure or ground state is in some doubt; see the notes after the results.", "values": {"mean_charges_e": {"N": -1.06, "H": 0.17, "Mo": 2.21, "C": 0.35, "O": -0.95, "Cl": -0.51}, "charges_of_unlike_sites_e": {"H1": 0.07, "H2": 0.08, "H3": 0.04, "H4": 0.48, "H5": 0.1, "H6": 0.48, "H7": 0.08, "H8": 0.06, "H9": 0.13, "C1": 0.23, "C2": 0.02, "C3": -0.01, "C4": 1.22, "C5": 0.27, "O1": -1.17, "O2": -0.72, "Cl1": -0.6, "Cl2": -0.55, "Cl3": -0.59, "Cl4": -0.2, "Cl5": -0.59}, "mean_basin_volumes_Å3": {"N": 10.4, "H": 5.3, "Mo": 11.9, "C": 7.7, "O": 17.4, "Cl": 30.2}}, "structure": {"cell": {"a": 7.994, "b": 6.532, "c": 11.443, "beta": 96.25}, "sites": [["N", "2a", 0.1427, 0.0051, 0.2106], ["H", "2a", 0.0391, 0.8751, 0.6475], ["H", "2a", 0.049, 0.298, 0.1606], ["H", "2a", 0.0664, 0.6129, 0.6161], ["H", "2a", 0.0853, 0.8644, 0.1987], ["H", "2a", 0.1085, 0.6071, 0.8304], ["H", "2a", 0.2146, 0.0245, 0.142], ["H", "2a", 0.2176, 0.1918, 0.4831], ["H", "2a", 0.2667, 0.3353, 0.3604], ["H", "2a", 0.3849, 0.0113, 0.3103], ["Mo", "2a", 0.3825, 0.0802, 0.8563], ["C", "2a", 0.009, 0.1696, 0.2114], ["C", "2a", 0.01, 0.222, 0.3407], ["C", "2a", 0.1955, 0.2045, 0.3878], ["C", "2a", 0.2162, 0.8246, 0.3968], ["C", "2a", 0.2529, 0.011, 0.3262], ["O", "2a", 0.0949, 0.7187, 0.3805], ["O", "2a", 0.3223, 0.8577, 0.7979], ["Cl", "2a", 0.1294, 0.1899, 0.9296], ["Cl", "2a", 0.3239, 0.3108, 0.7009], ["Cl", "2a", 0.3311, 0.5714, 0.1784], ["Cl", "2a", 0.3705, 0.7875, 0.5178], ["Cl", "2a", 0.478, 1.0057, 0.0559]], "relaxed_in": "r²SCAN+rVV10", "starting_structure": "a measured one from the Crystallography Open Database"}, "ground_state": {"method": "r²SCAN+rVV10", "program": "our DFT code", "energy_above_hull_meV_per_atom": 144, "magnetic_order": "ferromagnetic", "kind_of_order_is_decided_in_this_method": false}, "notes_on_the_results": {"notes": ["The remaining notes are on the crystal's structure and ground state.", "The magnetic order is undecided, since the lowest states are too close to rank with confidence."]}, "run_times": {"this_property": ["Our DFT code, r²SCAN+rVV10 single point with Bader charges (46 atoms, 72 k-points, spin-polarised): 2.0 min on 16 vCPUs (AMD EPYC)."]}}